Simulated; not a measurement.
{"formula": "Rb4KH5", "space_group": "Immm", "property": "refractive index and optical absorption", "method": {"name": "r²SCAN+rVV10 by independent particles, moved to HSE06's gap, without excitons, local fields, phonons or spin–orbit coupling", "program": "dft", "known_error": "In our tests on 54 crystals with direct gaps over 1.2 eV, it missed the refractive index measured below the gap by 3% on average, while Abbe numbers were about a quarter too high, and absorption near the edge was often only half the measured."}, "notes": ["The onsets share the error of HSE06's gap. In our tests on 150 semiconductors to which it gave 1 to 4 eV, HSE06 missed the measured gap by 0.3 eV on average, and was up to about 1 eV too narrow in ionic ones.", "Coordinates of k are in the reciprocal axes of the conventional cell.", "The remaining notes are on the crystal's structure and ground state.", "The gap in r²SCAN+rVV10 is typically 20 to 30% too narrow, by our tests."], "structure": {"cell": {"a": 4.151, "b": 5.893, "c": 20.83}, "sites": [["Rb", "4i", 0, 0, 0.1979], ["Rb", "4i", 0, 0, 0.4013], ["K", "2a", 0, 0, 0], ["H", "2d", 0.5, 0, 0.5], ["H", "4j", 0.5, 0, 0.0941], ["H", "4j", 0.5, 0, 0.2989]], "relaxed_in": "r²SCAN+rVV10", "starting_structure": "a calculated one from the Alexandria database"}, "values": {"refractive_index_at_long_wavelengths": 1.61, "electronic_permittivity": 2.6, "refractive_index_at_589_nm": 1.66, "birefringence_at_long_wavelengths": 0.001, "birefringence_at_589_nm": 0.001, "abbe_number": 17, "onset_of_direct_absorption_at_1_per_μm_eV": 3.97, "onset_above_band_gap_eV": 0.0, "onset_of_direct_absorption_at_10_per_μm_eV": 4.18, "direct_absorption_at_589_nm_per_μm": 0, "efficiency_of_an_ideal_solar_cell_0.5_μm_thick_by_direct_absorption_percent": 0.0}, "ground_state": {"method": "r²SCAN+rVV10", "program": "dft", "energy_above_hull_meV_per_atom": 3, "magnetic_order": "none"}, "notes_on_the_results": {"notes": ["Every transition is moved up by 0.67 eV, which makes the least direct gap 3.97 eV, as in HSE06. That is also its band gap.", "The transition across r²SCAN+rVV10's least direct gap, at the zone-boundary point k = (0.5, 0.5, 0), is allowed: its Kane energy 2|p|²/m is 2.06 eV, as a mean over polarisations (4.0 along a, 2.2 along b and 0.00 along c).", "The polarisations' onsets lie close together: their spread, from where one reaches 1 per μm to where all do, is 0.02 eV.", "Up to 11 eV, the mean ε₂, smoothed by 0.1 eV, has peaks of 2.7 at 5.5 eV, 3.1 at 6.8 eV, 3.1 at 8.5 eV and 1.2 at 10.1 eV."]}, "run_times": {"this_property": ["HSE06 single point with band energies (10 atoms, 25 k-points, bands at 5 k-points): 17 s on 16 vCPUs (Intel Xeon).", "r²SCAN+rVV10 single point with independent-particle optics (10 atoms, 60 k-points, 30-point k-mesh for the optics, 72 bands, k·p interpolation between the k-points): 36 s on 4 vCPUs (Intel Xeon).", "r²SCAN+rVV10 single point with independent-particle optics (10 atoms, 60 k-points, 1 k-point for the optics, 21 empty bands): 24 s on 4 vCPUs (Intel Xeon).", "Together these used 8.5 vCPU-minutes."]}}